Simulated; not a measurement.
{"subject": "Diffusion of one Ag adatom on Rh(110)", "series": ["Adatoms on Rh(110), in which the adatom changes", "Ag adatoms on metals' fcc (110) faces, in which the substrate's metal changes"], "substrate": "The cell has Rh₈₄ and one adatom, in 10.69 × 11.34 Å at 90°, and is 23.5 Å high. It was cut from the fcc crystal (a = 3.780 Å in PBEsol), with close-packed rows along x, and its lowest 36 atoms are held. The clean slab was relaxed in each semilocal method, also from one random shake, which found nothing lower by over 0.02 eV. No other reconstruction was tried, whatever the real face does.", "method": {"PBEsol": "Plane-wave PAW in the DFT code, with a cutoff of 420 eV (the middle of a smooth one), 3 × 3 k-points centred on Γ, Gaussian smearing of 0.15 eV extrapolated to zero, and a dipole correction. Sites and saddles were run without spin, unless a test of each found a lower magnetic state. Each site and saddle is converged to 0.03 eV/Å on DFT's own forces, and each saddle's DFT curvature along its path is negative or nearly zero, unless a doubt says otherwise. Forces had an SCF tolerance of 1e-6 eV an atom, which is looser than the default. Each energy had the default, and the program's search for lower electronic states. In a magnetic slab that search keeps the order of the slab's moments.", "r²SCAN+rVV10": "Converged in the same way at its own lattice constant (+0.2%), with a cutoff of 450 eV. Its points began at PBEsol's, and it had no search of its own for other sites or paths.", "RPBE": "Converged in the same way at its own lattice constant (+1.9%), with a cutoff of 420 eV. Its points began at PBEsol's, and it had no search of its own for other sites or paths.", "search": "The learned potential PET-MAD-S v1.6.0, corrected to this case's 19 PBEsol points, proposed the structures. From 7 unlike places it found 1 site and traced 2 paths between sites, and 2 exchanges with one surface atom, of which DFT followed the lowest if it came within about 0.6 eV of the hops. Every energy here is DFT's, but which sites a saddle joins, and the stability of each point in other directions, rest on that corrected potential.", "left_out": "The energies have no zero-point or thermal part, and no spin–orbit coupling. The cell is neutral, and the surface has no defects but those named."}, "known_errors": ["Against 87 measured barriers on flat faces, mostly of metals, r²SCAN+rVV10's median error is 26% (0.08 eV), more often too high than too low, which misses our mark of 20%. Between cases that share an adatom or a substrate and differ by over 0.1 eV, it has the right order in 169 of 186 pairs, with a mean error of 47% of the mean difference. The measurements have errors too, and those of different laboratories sometimes differ severalfold. On the 67 that all three have, the median errors are 25% in r²SCAN+rVV10, 26% in PBEsol and 19% in RPBE.", "Against 26 measured adsorption energies of metal atoms, nearly all on metals, r²SCAN+rVV10's median error is 26% (0.53 eV; always guessing the measured median gives 15%), and it binds too strongly in 21. That misses our mark of 10%.", "A harder search from other starts, begun on another potential, was made for 24 random cases of this sort. It changed none of 31 barriers by over 0.03 eV, and 2 more had a value in only one of the searches. Rearranged structures are only met by chance, and it met one over 0.1 eV below the usual search's lowest in 1 of those cases. In one its lowest site was 1.6 eV (20%) higher.", "In 15 random cases on flat metals, two more layers with a finer k-mesh and more vacuum changed barriers by a mean of 0.01 eV (2% of their mean size) and at most 0.03 eV, and adsorption energies by a mean of 0.04 eV (1% or less of their mean size) and at most 0.14 eV. In 1 case the larger cell gave no barrier. In one more the two cells' lowest sites were unlike structures, 2.8 eV apart.", "In 11 random cases on flat metals, a wider cell changed barriers by a mean of 0.01 eV (3% of their mean size) and at most 0.07 eV, and adsorption energies by a mean of 0.04 eV (1% of their mean size) and at most 0.11 eV. In one more the two cells' lowest sites were unlike structures, 1.1 eV apart."], "meanings": "An adsorption energy is from the clean slab and the free atom, and is negative where the atom binds. A barrier for hopping is the highest saddle on the lowest route that was found from the adatom's lowest site to a copy of it, less that site's energy. A structure counts as rearranged, and not as a site, if an atom of the slab has left its place, or if the adatom lies over 2 Å below where it would touch the slab from above (by covalent radii). In an exchange the adatom takes a surface atom's place, and that atom becomes the adatom. Its barrier also counts from the lowest site.", "doubts": ["Some of these results are doubtful; see the notes after them."], "energies_eV": {"barrier for hopping, in the easiest direction": {"PBEsol": 0.481, "r²SCAN+rVV10": 0.425, "RPBE": 0.351}, "barrier for hopping, in any other direction": {"PBEsol": 1.065, "r²SCAN+rVV10": 1.011, "RPBE": 0.736}, "barrier for exchange with a surface atom": {"PBEsol": 1.129, "r²SCAN+rVV10": 0.976, "RPBE": 0.986}, "adsorption energy": {"PBEsol": -3.298, "r²SCAN+rVV10": -3.293, "RPBE": -2.309}}, "agreement_between_methods": ["The barrier for hopping spans 0.130 eV among these 3 methods, or 31% of their mean size.", "The adsorption energy spans 0.989 eV among these 3 methods, or 33% of their mean size.", "Of the easiest hop and exchange, the easiest hop is lower in PBEsol, r²SCAN+rVV10 and RPBE.", "They agree on the sign of each energy that more than one of them gives."], "rates_per_second": {"about": "At 25, 100, 250 and 400 °C, for crossing one copy of that saddle from the site that its barrier counts from, by transition-state theory with no tunnelling or recrossing. Every method takes PBEsol's prefactors, which treat the adatom alone, on a held slab, as a quantum harmonic oscillator. The prefactors haven't been checked against measurements, and an error of 0.1 eV in a barrier changes a rate 49-fold at 25 °C and 5.6-fold at 400 °C.", "hopping, in the easiest direction": {"prefactor": "1.9e12, 1.9e12, 1.9e12, 1.9e12 (from vibrations of 2.1, 3.3 and 3.9 THz at the site, and 3.6 and 3.8 THz across the saddle)", "PBEsol": "1.4e4, 6.2e5, 4.5e7, 4.8e8", "r²SCAN+rVV10": "1.3e5, 3.5e6, 1.6e8, 1.3e9", "RPBE": "2.3e6, 3.5e7, 8.0e8, 4.5e9", "fastest_over_slowest": "1.6e2, 57, 18, 9.4"}, "hopping, in any other direction": {"prefactor": "2.9e12, 2.9e12, 2.9e12, 2.9e12 (from vibrations of 2.1, 3.3 and 3.9 THz at the site, and 2.2 and 4.1 THz across the saddle)", "PBEsol": "2.9e-6, 1.2e-2, 1.6e2, 3.1e4", "r²SCAN+rVV10": "2.4e-5, 6.5e-2, 5.3e2, 7.9e4", "RPBE": "1.1e0, 3.4e2, 2.4e5, 9.0e6", "fastest_over_slowest": "3.6e5, 2.8e4, 1.5e3, 2.9e2"}, "exchange with a surface atom": {"prefactor": "1.9e12, 1.9e12, 1.9e12, 1.9e12 (assumed to be that for hopping in the easiest direction, so these rates may be tenfold off or more)", "PBEsol": "1.6e-7, 1.1e-3, 2.6e1, 6.8e3", "r²SCAN+rVV10": "6.1e-5, 1.3e-1, 7.6e2, 9.5e4", "RPBE": "4.2e-5, 9.3e-2, 6.1e2, 8.0e4", "fastest_over_slowest": "3.9e2, 1.2e2, 30, 14"}}, "routes_in_PBEsol": {"barrier for hopping, in the easiest direction": "The route runs along the close-packed rows. On the corrected potential the route has 1 move, of 2.7 Å, and advances by (2.7, 0.0) Å.", "barrier for hopping, in any other direction": "The route runs across the close-packed rows. On the corrected potential the route has 1 move, of 3.8 Å, and advances by (0.0, 3.8) Å.", "barrier for exchange with a surface atom": "On the corrected potential the Rh atom that is pushed out ends 4.8 Å from where the adatom was, across the close-packed rows."}, "sites_and_saddles_in_PBEsol": {"lowest site": {"place": "a hollow of the trough", "nearest_neighbours_A": "1 Rh at 2.72, 4 Rh at 2.75", "height_over_the_clean_slab's_outermost_atom_A": 1.47, "most_displaced_atom_of_the_slab": "Rh, by 0.05 Å", "adatom's_Bader_charge_e": 0.03, "adatom's_Hirshfeld_moment_muB": 0.0, "change_in_the_work_function_eV": -0.09, "atoms_around_the_adatom_A": "Ag 0.00 0.00 0.00; Rh 0.00 0.00 -2.72; Rh -1.35 -1.91 -1.45; Rh 1.36 -1.91 -1.45; Rh 1.35 1.91 -1.45; Rh -1.35 1.91 -1.45; Rh 2.67 0.00 -2.66; Rh -2.67 0.00 -2.66"}, "saddle of the hop in the easiest direction": {"energy_over_the_lowest_site_eV": 0.481, "place": "a long bridge, in the trough", "nearest_neighbours_A": "2 Rh at 2.59", "height_over_the_clean_slab's_outermost_atom_A": 1.64, "most_displaced_atom_of_the_slab": "Rh, by 0.10 Å", "adatom's_Bader_charge_e": 0.07, "adatom's_Hirshfeld_moment_muB": 0.0, "change_in_the_work_function_eV": -0.15, "adatom's_rough_share_of_the_motion_along_the_path": 0.97, "atoms_around_the_adatom_A": "Ag 0.00 0.00 0.00; Rh 0.00 1.99 -1.66; Rh 0.00 -1.99 -1.66; Rh -1.33 0.00 -2.82; Rh 1.33 0.00 -2.82; Rh 2.67 1.90 -1.63; Rh -2.67 -1.90 -1.63; Rh -2.67 1.90 -1.63; Rh 2.67 -1.90 -1.63"}, "saddle of the hop in another direction": {"energy_over_the_lowest_site_eV": 1.065, "place": "a short bridge, on a row", "nearest_neighbours_A": "2 Rh at 2.62", "height_over_the_clean_slab's_outermost_atom_A": 2.25, "most_displaced_atom_of_the_slab": "Rh, by 0.05 Å", "adatom's_Bader_charge_e": 0.06, "adatom's_Hirshfeld_moment_muB": 0.0, "change_in_the_work_function_eV": -0.3, "adatom's_rough_share_of_the_motion_along_the_path": 0.99, "atoms_around_the_adatom_A": "Ag 0.00 0.00 0.00; Rh 1.38 0.00 -2.23; Rh -1.38 0.00 -2.23; Rh 0.00 -1.87 -3.44; Rh 0.00 1.87 -3.44; Rh 1.33 -3.77 -2.25; Rh -1.34 -3.77 -2.25; Rh -1.33 3.78 -2.25; Rh 1.33 3.78 -2.25; Rh -4.02 0.00 -2.25; Rh 4.02 0.00 -2.25"}, "saddle of the exchange": {"energy_over_the_lowest_site_eV": 1.129, "nearest_neighbours_A": "1 Rh at 2.62, 1 Rh at 2.65, 1 Rh at 2.74, 1 Rh at 2.83, 1 Rh at 2.92, 1 Rh at 3.09", "height_over_the_clean_slab's_outermost_atom_A": 0.94, "most_displaced_atom_of_the_slab": "Rh, by 1.74 Å, with its neighbours 1 Rh at 2.43, 1 Rh at 2.54, 1 Ag at 2.62, 1 Rh at 2.66, 1 Rh at 2.70 Å", "adatom's_Bader_charge_e": 0.01, "adatom's_Hirshfeld_moment_muB": 0.0, "change_in_the_work_function_eV": -0.02, "adatom's_rough_share_of_the_motion_along_the_path": 0.22, "atoms_around_the_adatom_A": "Ag 0.00 0.00 0.00; Rh -0.58 -2.55 -0.08; Rh 1.23 0.79 -2.22; Rh -1.47 0.77 -2.18; Rh -0.12 2.66 -0.94; Rh 2.55 -1.09 -0.91; Rh -2.71 -1.17 -0.91; Rh -0.13 -1.11 -3.50; Rh 2.55 2.66 -0.93; Rh 1.16 -2.95 -2.10; Rh -2.80 2.67 -0.93; Rh -1.50 -3.02 -2.28"}, "end of the exchange": {"nearest_neighbours_A": "3 Rh at 2.75, 3 Rh at 2.79, 1 Rh at 2.85, 1 Rh at 2.91", "height_over_the_clean_slab's_outermost_atom_A": 0.34, "most_displaced_atom_of_the_slab": "Rh, by 2.84 Å, with its neighbours 1 Rh at 2.45, 1 Rh at 2.51, 1 Rh at 2.54, 1 Rh at 2.71, 1 Ag at 2.75 Å", "place": "in the place of the atom that it pushed out", "adatom's_Bader_charge_e": 0.03, "adatom's_Hirshfeld_moment_muB": 0.0, "change_in_the_work_function_eV": -0.07, "atoms_around_the_adatom_A": "Ag 0.00 0.00 0.00; Rh 1.30 1.86 -1.55; Rh 2.73 -0.02 -0.34; Rh -1.68 -1.97 0.92; Rh -2.77 -0.07 -0.30; Rh -1.40 1.85 -1.55; Rh 1.31 -1.91 -1.56; Rh -1.38 -1.91 -1.60; Rh -0.05 -0.03 -2.90; Rh -0.05 3.74 -0.35; Rh -0.04 -3.75 -0.31; Rh 2.62 -0.03 -2.91; Rh -2.72 -0.02 -2.92"}}, "clean_surface": {"work_function_eV": {"PBEsol": 4.78, "r²SCAN+rVV10": 4.71, "RPBE": 4.5}, "top_layer's_d_band_centre_from_the_Fermi_level_eV": {"PBEsol": {"Rh": -1.75}}, "largest_Hirshfeld_moment_of_an_atom_muB": {"PBEsol": 0.0, "r²SCAN+rVV10": 0.97, "RPBE": 0.0}}, "free_atom": {"moment_muB": {"PBEsol": 1.0, "r²SCAN+rVV10": 1.0, "RPBE": 1.0}}, "notes_on_the_results": {"doubts": ["The clean slab is magnetic in r²SCAN+rVV10 (up to 0.97 μB on an atom), but not in PBEsol and RPBE. That magnetism may be an error of the functional, which its values then carry."]}, "run_times": ["r²SCAN+rVV10 relaxation of a bulk metal in the DFT code (1 atoms): 9 s on 8 vCPUs (AMD EPYC).", "r²SCAN+rVV10 relaxation of a clean slab (84 atoms): 2,043 s on 16 vCPUs (AMD EPYC).", "PBEsol relaxation of a bulk metal in the DFT code (1 atoms): 8 s on 8 vCPUs (AMD EPYC).", "PBEsol relaxation of a clean slab, 2 runs (84 atoms): 88 to 456 s each on 16 vCPUs (AMD EPYC).", "search for sites and paths on the learned potential PET-MAD-S v1.6.0 (85 atoms): 234 s on 8 vCPUs (AMD EPYC).", "PBEsol single points that steer the search in the DFT code, 3 runs (85 atoms): 10 to 17 s each on one H100.", "search for sites and paths on the learned potential PET-MAD-S v1.6.0, corrected to the DFT points so far, 3 runs (85 atoms): 122 to 386 s each on 8 vCPUs (AMD EPYC, Intel Xeon).", "PBEsol points that settle a minimum, and its search for lower states, in the DFT code, 2 runs (85 atoms): 33 to 34 s each on one H100.", "PBEsol points that settle a saddle, and its search for lower states, in the DFT code, 3 runs (85 atoms): 35 to 37 s each on one H100.", "PBEsol single point of a clean slab, with the search for lower states, in the DFT code (84 atoms): 378 s on 16 vCPUs (AMD EPYC).", "PBEsol states of a free atom in the DFT code (1 atoms): 9 s on 8 vCPUs (AMD EPYC).", "PBEsol single points for the adatom's vibrations in the DFT code, 3 runs (85 atoms): 20 to 25 s each on one H100.", "r²SCAN+rVV10 single point of a clean slab, with the search for lower states, in the DFT code (84 atoms): 506 s on 16 vCPUs (AMD EPYC).", "r²SCAN+rVV10 states of a free atom in the DFT code (1 atoms): 28 s on 8 vCPUs (AMD EPYC).", "r²SCAN+rVV10 points that settle a minimum, and its search for lower states, in the DFT code (85 atoms): 40 s on one H100.", "r²SCAN+rVV10 points that settle a saddle, and its search for lower states, in the DFT code, 3 runs (85 atoms): 47 to 73 s each on one H100.", "RPBE relaxation of a bulk metal in the DFT code (1 atoms): 8 s on 8 vCPUs (AMD EPYC).", "RPBE relaxation of a clean slab, 2 runs (84 atoms): 84 to 387 s each on 16 vCPUs (AMD EPYC).", "RPBE single point of a clean slab, with the search for lower states, in the DFT code (84 atoms): 395 s on 16 vCPUs (AMD EPYC).", "RPBE states of a free atom in the DFT code (1 atoms): 10 s on 8 vCPUs (AMD EPYC).", "RPBE points that settle a minimum, and its search for lower states, in the DFT code (85 atoms): 36 s on one H100.", "RPBE points that settle a saddle, and its search for lower states, in the DFT code, 3 runs (85 atoms): 37 to 42 s each on one H100."]}